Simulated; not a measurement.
{"formula": "TiMo4Cr", "space_group": "C2/m", "property": "magnetocrystalline anisotropy and orbital moments", "method": {"name": "r²SCAN with spin–orbit coupling, in the projected form, by second variation, summed by tetrahedra", "program": "dft", "known_error": "On 20 ferromagnetic metals in our tests, given their measured structures and orders, it had the measured easy direction for 16 and the anisotropy constant within a factor of two for 10, but another order can reverse its sign. r²SCAN has no unique form for spins that can tilt. On 60 random magnets with small cells, in the DFT code but with smearing, older PAW data and coarser k-meshes, the spin–orbit part in its multicollinear form, which we trust less, differed from the projected form's by a median of 21%, and had the other sign for 6. In the projected form, second variation came within 10% of self-consistent runs for 56 of the 58 of those that had both."}, "notes": ["The anisotropy is for 0 K, and includes the dipolar energy. We haven't tested the orbital moments against measurements.", "An element's sites are numbered as they come in the structure.", "The remaining notes are on the crystal's structure and ground state.", "r²SCAN puts the magnetic metals Cr, Fe and Co too low in energy beside many of their compounds, so one that has been made can seem unstable, most of all where that element is among its competing phases.", "r²SCAN can give a metal moments that are too large, or that the real one lacks, and can choose the wrong order."], "structure": {"cell": {"a": 9.31, "b": 4.393, "c": 5.381, "beta": 125.1}, "sites": [["Ti", "2a", 0, 0, 0], ["Mo", "4i", 0.329, 0, 0.6591], ["Mo", "4i", 0.3372, 0, 0.1666], ["Cr", "2c", 0, 0, 0.5]], "relaxed_in": "r²SCAN", "starting_structure": "a calculated one from the Alexandria database"}, "values": {"anisotropy_constant_MJ_per_m3": 0.026, "anisotropy_energy_meV_per_magnetic_atom": 0.015, "easy_axis": "[0.41 0 1]", "hard_axis": "[1 0 −0.39]", "direction_is_clear_of_the_k_point_error": false, "orbital_moments_μB": {"spins along [0.41 0 1]": {"Ti": -0.004, "Mo1": -0.002, "Mo2": -0.003, "Cr": -0.006}, "spins along b": {"Ti": -0.006, "Mo1": -0.003, "Mo2": -0.002, "Cr": -0.004}}}, "ground_state": {"method": "r²SCAN", "program": "dft", "energy_above_hull_meV_per_atom": 103, "magnetic_order": "antiferromagnetic"}, "notes_on_the_results": {"notes": ["In the calculated order, spins are parallel out to 4.39 Å, and opposed in all of the Cr–Cr pairs at 5.15 Å and in none at 5.38 Å. The real crystal's pattern can be another.", "Spin–orbit coupling is added to the collinear state by second variation. In r²SCAN the spin moments within atomic spheres are Ti ±0.15, Mo1 ±0.13, Mo2 ±0.21, Cr ±1.07 μB.", "The easiest direction comes out as [0.41 0 1]. Spins along b cost 0.0148 meV per magnetic atom more, and along [1 0 −0.39], the hardest, 0.0385. The barrier between the first two is K = 0.0264 MJ/m³, to within about 0.0255 from the k-points and how they are summed. K is too near its error, so which direction is easier isn't settled.", "In meV per magnetic atom, the energy along b less that along [0.41 0 1] is made of +0.0040 from spin–orbit coupling in second variation with smearing, +0.0109 from removing the smearing and −0.0001 from the dipolar fields between the atoms (without a sample's shape). Half the change in each element's spin–orbit energy is Ti +0.0062, Mo +0.0028, Cr −0.0032. That splits what two elements cause together equally between them, and would add up to the first part if second order were exact. Here the shares add up to +0.0058, which is far from it, so they are at best a rough guide to which element causes the anisotropy.", "Orbital moments are means over a site's atoms, projected on orthogonalised (Löwdin) atomic orbitals, in second variation, and positive where parallel to the atom's spin.", "The dipolar part is summed over the spin density of the run without spin–orbit coupling. It leaves out each atom's field on itself, taking an atom to be all the points that lie nearest to it.", "In its projected form, r²SCAN sees the spin density only along the direction that is being tested, so a tilt of the spins away from that direction has no exchange field.", "The finest k-mesh has 2,016 points. The directions' energies are summed on it by tetrahedra, which have no smearing but converge more slowly with the k-mesh. The density, the spin and orbital moments and the elements' shares have a Gaussian smearing of 0.1 eV. The PAW data and the cutoff, of 528 eV, are the defaults of the DFT code."]}, "run_times": {"this_property": ["r²SCAN single point (12 atoms, 252 k-points, spin-polarised): 60 s on 8 vCPUs (Intel Xeon).", "NumPy and SciPy, dipolar sum over the spin density: 6 s on 8 vCPUs (Intel Xeon).", "r²SCAN single point with force-theorem magnetic anisotropy, continued from the converged state (12 atoms, 252 k-points, 2,016-point k-mesh for the non-self-consistent bands, spin-polarised): 6.9 min on 8 vCPUs (Intel Xeon).", "Together these used 64 vCPU-minutes."]}}